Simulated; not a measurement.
{"formula": "Mn5PdPt4", "space_group": "Pmmm", "property": "orbital make-up of the electronic states", "method": {"name": "r²SCAN, with Löwdin's projections of the states", "program": "our DFT code", "known_error": "In our tests on 61 crystals, our DFT code and VASP agreed within 0.05 eV on a centre and 1 point on a share nine times in ten, but another choice of orbitals often changes a share by 10 to 60% of itself, and typically moves a centre by 0.1 eV, or by 0.3 for an early metal's d and 0.7 for a metal's p."}, "notes": ["Our DFT code projects the states on free atoms' orbitals, made orthogonal by Löwdin's method, and our own script averages over energy, so counts and shares are approximate.", "A shell's centre is the mean energy of the middle 80% of its filled states, over all its element's atoms, and its marks are the means around their 10% and 90% points. Its count includes its share of the bonds, so a formally empty shell has one too.", "Energies are from the Fermi level, and states are counted down to −12 eV. A shell may have gaps between its marks, so its centre is a mean and needn't be a level. Weight in a distant band can pull a mark far out, and the centre too.", "Densities of states are of both spins, and are converged to about 5%, except beside narrow peaks and in dips. Those at the Fermi level are averaged over about 0.1 eV, so beside a steep edge they take in its tail.", "These states are calculated without spin–orbit coupling, which would split Pt 5d.", "The remaining notes are on the crystal's structure and ground state.", "r²SCAN can give a metal moments that are too large, or that the real one lacks, and can choose the wrong order.", "r²SCAN's large moments on Mn made several metals' volumes over 5% too large in our tests."], "caution": "Some of these results are doubtful; see the notes after them.", "values": {"filled_shells": {"Mn 3d": {"electrons_per_atom": 5.5, "centre_eV": -3.82, "lower_mark_eV": -5.7, "upper_mark_eV": -1.9}, "Pd 4d": {"electrons_per_atom": 9.4, "centre_eV": -3.75, "lower_mark_eV": -5.6, "upper_mark_eV": -2.0}, "Pt 5d": {"electrons_per_atom": 9.1, "centre_eV": -4.04, "lower_mark_eV": -6.1, "upper_mark_eV": -1.8}}, "states_at_the_fermi_level_per_eV_per_atom": 0.09, "mean_states_per_eV_per_atom_in_ranges_from_the_fermi_level": {"−1.5 to 0 eV": 0.4, "−0.3 to 0 eV": 0.076, "0 to 0.3 eV": 0.18, "0 to 1.5 eV": 1.02}, "shares_at_the_fermi_level_percent": {"Mn 3d": 23, "Pt 5d": 14, "Pd 4d": 3, "the rest": 60}, "states_at_the_fermi_level_per_eV_per_atom_of_its_element": {"Mn 3d": 0.042, "Pd 4d": 0.026, "Pt 5d": 0.031}}, "structure": {"cell": {"a": 2.835, "b": 3.652, "c": 14.189}, "sites": [["Mn", "1a", 0, 0, 0], ["Mn", "2q", 0, 0, 0.2], ["Mn", "2q", 0, 0, 0.3994], ["Pd", "1h", 0.5, 0.5, 0.5], ["Pt", "2t", 0.5, 0.5, 0.0999], ["Pt", "2t", 0.5, 0.5, 0.3005]], "relaxed_in": "r²SCAN", "starting_structure": "a calculated one from the Alexandria database"}, "ground_state": {"method": "r²SCAN", "program": "our DFT code", "energy_above_hull_meV_per_atom": 1, "magnetic_order": "antiferromagnetic"}, "notes_on_the_results": {"notes": ["Within 1.5 eV of the Fermi level the density of states, per eV and atom and averaged over about 0.1 eV, is highest (1.95) at +1.15 eV. Within 1.5 eV of the Fermi level it is lowest (0.073) at −0.20 eV.", "The rest of the states lies in shells that aren't named, such as most elements' outer s, or in no orbital, as between the atoms. At the Fermi level it is so large that the named shells are a poor description. Most metals' empty p shells aren't projected on, so their neighbours' counts and shares take in part of that weight.", "The remaining notes are on the crystal's structure and ground state.", "The crystal's relaxation began in space group P4/mmm with 10 atoms in the primitive cell, and didn't keep that symmetry.", "Against the structure on which the magnetic orders were first compared, the lowest one's relaxation strains the crystal by up to 14.3%."]}, "run_times": {"this_property": ["Our DFT code, r²SCAN single point with density of states (20 atoms, 490 k-points, 2,592-point k-mesh for the density of states, spin-polarised): 5.5 min on 16 vCPUs (AMD EPYC)."]}}